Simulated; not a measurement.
{"formula": "Hf4Mn2In5", "space_group": "P2/m", "property": "magnetic ground state among collinear orders", "method": {"name": "r²SCAN", "program": "dft", "known_error": "On metals of V to Ni other than oxides and halides in our tests, it told rightly whether a magnet has a net moment or is an antiferromagnet in 82 of 96, made strong magnets' net moments 14% too large on average, and gave moments to 13 of 22 that have no magnetic order. Its competing phases and elements may have used any of our builds. Put on one zero, their energies agreed within 0.13 meV per atom in nine of ten, but about one magnetic run in fifty ended in another state."}, "notes": ["The moments are spins alone, and a site's is that within a sphere whose radius is about 0.4 of its atom's shortest bond.", "A label such as Hf1 counts that element's sites, in the structure's order.", "The values with spin–orbit coupling rest on a further run, with no atom moved and the spins started along c. All the others leave it out.", "Moments that are too large can reverse the polarisation's sign, as they do in iron.", "In our tests r²SCAN made most magnetic metals' net moments too large, a few by over half. A weak moment can be several times too large, and even a large one may not be real."], "caution": "Some of these results are doubtful; see the notes after them.", "values": {"magnetic_order": "ferromagnetic", "kind_of_order_is_decided_in_this_method": true, "net_moment_μB_per_formula_unit": 4.46, "magnetisation_T": 0.23, "site_moments_μB": {"Hf1": -0.21, "Hf2": -0.16, "Mn": 2.83}, "spin_polarisation_at_fermi_level_percent": -16, "with_spin_orbit": {"sizes_of_spin_moments_μB": {"Hf": 0.19, "Mn": 2.81}, "net_spin_moment_μB_per_formula_unit": 4.4}, "without_it_on_the_same_k_points": {"sizes_of_spin_moments_μB": {"Hf": 0.19, "Mn": 2.81}, "net_spin_moment_μB_per_formula_unit": 4.39}, "list_of_orders": [{"order": "parallel spins", "energy_meV_per_magnetic_atom": 0}, {"order": "spins opposed in none of the Mn–Mn pairs at 2.56 Å, none at 3.27 Å, none at 6.97 Å and all at 7.07 Å", "energy_meV_per_magnetic_atom": 4.6}, {"order": "spins opposed in none of the Mn–Mn pairs at 2.56 Å, none at 3.27 Å, all at 6.97 Å and none at 7.07 Å", "energy_meV_per_magnetic_atom": 14.1}, {"order": "spins opposed in none of the Mn–Mn pairs at 2.56 Å, none at 3.27 Å, all at 6.97 Å and all at 7.07 Å", "energy_meV_per_magnetic_atom": 19.4}, {"order": "spins opposed in all of the Mn–Mn pairs at 2.56 Å, none at 3.27 Å, all at 6.97 Å and none at 7.07 Å", "energy_meV_per_magnetic_atom": 288}]}, "structure": {"cell": {"a": 7.584, "b": 3.267, "c": 9.178, "beta": 94.71}, "sites": [["Hf", "2m", 0.2877, 0, 0.5664], ["Hf", "2m", 0.312, 0, 0.1472], ["Mn", "2n", 0.426, 0.5, 0.3696], ["In", "1b", 0, 0.5, 0], ["In", "2n", 0.0452, 0.5, 0.3322], ["In", "2n", 0.3469, 0.5, 0.8595]], "relaxed_in": "r²SCAN", "starting_structure": "a calculated one, made by putting other elements into a structure from the Materials Project or the Crystallography Open Database and relaxing it with the learned potential PET-OMat"}, "ground_state": {"method": "r²SCAN", "program": "dft", "energy_above_hull_meV_per_atom": 30}, "notes_on_the_results": {"notes": ["By their coarse meshes of k-points, the list's energies can be several meV off.", "The polarisation is averaged over about 0.1 eV, and is negative since it favours the minority spin.", "This is the lowest state found from 18 collinear starts. The list's distances and energies, per Mn, are from rougher runs with fewer k-points, on the structure relaxed from parallel spins. With the two compared states relaxed and with the full k-points, the best other state lies 5.0 meV per Mn higher. The list leaves out further states, from +42 up."]}}